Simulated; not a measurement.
{"material": "amorphous SiO₂/largely crystalline HfO₂ with an oxide layer of 50% Mo and 50% Zr", "family": "dipole layers between amorphous silica and largely crystalline hafnia", "design": {"dopant": "Zr", "codopant": "Mo", "share": 50}, "added_cations_1e14_per_cm2": {"Mo": 3.63, "Zr": 3.63}, "method": "Learned potentials made this structure. NEP89 quenched the two films, and PET-MAD relaxed them, and then, with every mass set to 25 u, melted the middle of the stack at 5000 K, held it at 3200 K for 4.5 ps, cooled it to 1400 K in 9 ps and then to 100 K, and relaxed it. r²SCAN at 500 eV (PAW, Γ point, dipole correction) then relaxed it for up to 12 steps, towards 0.12 eV/Å. Atoms tagged 0 stayed where the potentials put them, and those tagged 2 moved as one body. The undoped stacks' and crystalline oxides' values were calculated beforehand in the DFT code, with the same PAW files. A threshold shift is the vacuum step of a blank, which is the same stack with a layer of HfO₂, less this stack's.", "check_against_measurements": "This method missed its check: for six elements, differences between mean shifts were 0.32 V off, where 0.25 was allowed and predicting no change gives 0.44. That supports a large change's direction, and not its size. The other quantities are unchecked. No measured shift was compared for Mo. No measured shift was compared for Zr.", "limits": "There is no silicon channel, gate metal or fixed charge, and the layer was put at the interface by hand. The potentials have no explicit long-range electrostatics. PET-MAD's energies favour large dipoles more than r²SCAN's do, so it probably exaggerates differences between layers. The slab's free faces can set its gap. The melt's height is fixed by an assumed volume for each oxide, which the added thickness mostly repeats.", "note": "This is one small glass. Its step scatters from glass to glass by 0.6 to 1.2 V, depending on the layer, so only the mean of many is a prediction. A state's shares are as the DFT code divides it among the atoms, and another division would give other shares.", "zero_of_the_shifts": "The blank only adds HfO₂ to HfO₂, which should shift nothing, yet its vacuum step lies 0.26 ± 0.05 V from that of the stack with no layer, for an unknown cause. So the zero of these shifts is unsure by about that much, and those from the blank were mostly more negative than the measured ones. This layer's mean shift is negative from the blank and positive from the stack with no layer, so the calculation doesn't show which way it moves a threshold.", "threshold_shift_of_all_cells_V": {"mean": -0.153, "standard_error": 0.071, "cells": 123, "mean_from_the_stack_with_no_layer": 0.115}, "r2SCAN": {"vacuum_step_hafnia_less_silica_eV": -0.996, "slab_gap_eV": 2.748, "highest_filled_state_shares": {"O": 0.95, "Si": 0.0, "Hf": 0.03, "Mo": 0.0, "Zr": 0.01}, "lowest_empty_state_shares": {"O": 0.36, "Si": 0.0, "Hf": 0.05, "Mo": 0.6, "Zr": 0.0}, "threshold_shift_V": -0.664, "largest_force_left_eV_per_angstrom": 0.077, "dopants": {"Mo": {"effective_coordination_number": 4.25, "oxygen_bond_angstrom": 1.818, "share_of_its_oxygens_on_Si": 0.0, "share_of_its_oxygens_on_Hf": 0.67}, "Zr": {"effective_coordination_number": 4.7, "oxygen_bond_angstrom": 2.035, "share_of_its_oxygens_on_Si": 0.17, "share_of_its_oxygens_on_Hf": 0.72}}, "Si_O_Si_bridges": 47, "oxygens_on_one_Si": 2, "O_O_bonds": 0}, "structure_from_the_learned_potentials": {"cell_angstrom": [10.5, 10.5, 30.0], "elements": "O O O O O O Si O O O O Si O Si O O O O O O Si Si O O O Si O O Si Si O O Si O O O Si Si O O O Si O Si O Si O O O O O Si Si Si O O Si Si O Si O Si O Si O O O Si O O O Si O Hf Hf O O Hf O Hf Hf O O Hf O O Hf O O O O O Hf Hf Hf O O O O O O Hf O Hf O O O Hf O Hf O Hf Hf Hf O O Hf O O O O O O Hf O O O O O O O O Hf O O O Hf Hf O O Hf Hf O O Mo O O O O Mo Mo O O O Zr O O O Zr O O O Zr O O O O O O Mo O Zr", "tags": "0111001010010010101010111001010000101100101101000110011100100100110111011222112211222222211111112221222212221112211111212111122211211221212221111111111111111111111111111111", "positions_angstrom": [[5.513, 0.102, 5.532], [9.903, 0.644, 9.937], [0.057, 6.391, 12.19], [6.239, 7.04, 10.281], [1.048, 9.253, 6.295], [4.401, 6.578, 8.42], [4.324, 3.532, 9.627], [0.268, 1.223, 5.49], [6.173, 8.799, 12.206], [9.171, 1.807, 7.477], [7.974, 6.078, 5.362], [4.576, 1.962, 12.149], [6.774, 4.021, 6.341], [9.333, 6.546, 8.104], [8.179, 10.421, 12.526], [2.059, 8.61, 8.609], [9.932, 8.807, 11.233], [5.366, 3.629, 8.422], [9.374, 6.679, 9.736], [2.837, 3.448, 8.982], [5.114, 7.704, 9.334], [8.251, 4.642, 6.141], [4.403, 4.834, 10.605], [8.1, 6.968, 12.143], [4.624, 3.49, 12.825], [6.03, 10.327, 8.546], [4.247, 4.987, 6.378], [6.542, 10.485, 10.12], [10.263, 1.562, 8.629], [2.487, 8.689, 10.135], [8.074, 7.434, 7.549], [4.642, 2.486, 6.123], [9.298, 1.867, 5.857], [9.106, 3.44, 5.419], [8.144, 5.175, 18.866], [2.879, 0.58, 6.031], [6.734, 10.318, 11.799], [1.589, 6.026, 11.585], [4.71, 0.629, 8.005], [7.489, 8.835, 5.436], [3.236, 1.144, 12.56], [4.408, 0.924, 6.415], [1.976, 7.439, 10.985], [1.699, 1.689, 12.563], [7.22, 0.104, 7.492], [4.348, 4.986, 12.222], [5.75, 8.758, 8.309], [9.016, 5.047, 7.53], [2.831, 7.26, 6.475], [1.593, 2.531, 11.178], [1.734, 10.001, 10.658], [1.318, 0.357, 6.411], [1.547, 7.996, 7.201], [1.491, 3.491, 9.902], [9.899, 4.329, 14.121], [1.281, 5.009, 10.391], [7.268, 7.373, 6.116], [4.265, 6.544, 6.798], [2.846, 7.661, 14.913], [5.257, 3.793, 6.81], [1.049, 0.831, 7.948], [6.445, 7.248, 11.877], [5.643, 7.14, 6.156], [7.098, 10.354, 5.88], [4.607, 2.24, 10.542], [4.09, 8.595, 10.243], [0.276, 7.023, 7.484], [0.173, 10.261, 11.07], [5.468, 6.141, 12.621], [0.191, 3.052, 9.08], [8.124, 0.929, 5.218], [9.477, 7.255, 11.24], [2.074, 4.809, 21.17], [0.403, 1.922, 24.351], [0.404, 7.177, 24.349], [5.656, 3.075, 24.772], [9.176, 2.944, 17.663], [5.642, 8.865, 19.486], [9.157, 8.326, 24.774], [9.154, 9.762, 23.245], [0.436, 0.836, 20.624], [5.519, 0.828, 15.416], [2.148, 8.324, 24.775], [7.403, 7.178, 24.354], [7.403, 0.673, 22.764], [3.903, 0.672, 22.762], [2.154, 4.511, 23.252], [5.654, 8.326, 24.782], [9.154, 5.884, 24.722], [2.153, 2.092, 21.11], [5.551, 2.004, 20.84], [9.097, 7.387, 20.765], [3.923, 6.228, 20.656], [0.433, 7.792, 16.694], [7.434, 1.09, 20.684], [7.433, 10.166, 19.284], [7.407, 3.399, 22.958], [3.904, 5.924, 22.767], [0.407, 5.915, 22.77], [5.734, 7.29, 20.929], [0.405, 3.39, 22.96], [3.903, 7.175, 24.354], [5.651, 0.635, 24.719], [2.152, 9.76, 23.244], [5.201, 6.852, 16.354], [0.404, 8.639, 22.951], [2.156, 5.882, 24.724], [5.655, 4.515, 23.248], [7.2, 7.611, 18.842], [3.846, 0.905, 20.681], [5.592, 10.039, 21.146], [5.653, 9.763, 23.25], [9.157, 4.513, 23.251], [7.449, 6.182, 20.586], [5.725, 4.74, 20.848], [9.117, 4.855, 21.164], [7.109, 7.861, 16.598], [10.182, 0.4, 15.769], [2.152, 3.072, 24.78], [0.345, 4.568, 19.249], [3.904, 3.398, 22.963], [7.3, 2.937, 19.652], [9.197, 10.12, 21.129], [2.114, 3.48, 19.625], [0.357, 7.523, 18.917], [9.152, 0.632, 24.718], [3.904, 8.646, 22.965], [0.403, 0.665, 22.766], [1.539, 2.6, 13.829], [0.133, 10.146, 18.97], [7.402, 5.925, 22.77], [2.098, 9.968, 20.974], [9.068, 8.844, 19.315], [9.154, 3.074, 24.777], [5.652, 5.884, 24.722], [2.104, 7.252, 20.756], [7.404, 1.929, 24.347], [0.34, 6.157, 20.621], [7.403, 8.646, 22.963], [2.152, 0.63, 24.716], [3.903, 1.925, 24.348], [1.069, 0.845, 17.152], [3.896, 10.134, 19.106], [3.761, 4.764, 19.271], [5.377, 3.446, 19.302], [2.33, 6.79, 17.428], [3.771, 2.378, 19.142], [5.878, 4.194, 17.89], [1.174, 2.803, 16.615], [3.458, 6.543, 16.048], [9.066, 3.667, 19.172], [7.822, 6.4, 15.45], [1.034, 1.883, 18.929], [5.642, 9.304, 17.338], [1.132, 4.003, 15.167], [2.783, 5.478, 12.554], [4.013, 7.644, 19.178], [3.127, 0.864, 16.738], [2.243, 8.676, 19.211], [5.76, 1.639, 18.004], [9.072, 8.352, 17.268], [9.329, 2.15, 20.485], [9.391, 6.164, 14.352], [0.337, 5.962, 15.819], [5.819, 0.997, 12.451], [10.128, 8.215, 14.675], [3.064, 4.905, 15.408], [7.52, 9.238, 15.232], [0.46, 0.551, 12.494], [4.895, 0.517, 16.945], [1.693, 9.271, 17.219], [9.102, 9.945, 14.406]]}, "structure_after_r2SCAN": {"cell_angstrom": [10.5, 10.5, 30.0], "elements": "O O O O O O Si O O O O Si O Si O O O O O O Si Si O O O Si O O Si Si O O Si O O O Si Si O O O Si O Si O Si O O O O O Si Si Si O O Si Si O Si O Si O Si O O O Si O O O Si O Hf Hf O O Hf O Hf Hf O O Hf O O Hf O O O O O Hf Hf Hf O O O O O O Hf O Hf O O O Hf O Hf O Hf Hf Hf O O Hf O O O O O O Hf O O O O O O O O Hf O O O Hf Hf O O Hf Hf O O Mo O O O O Mo Mo O O O Zr O O O Zr O O O Zr O O O O O O Mo O Zr", "tags": "0111001010010010101010111001010000101100101101000110011100100100110111011222112211222222211111112221222212221112211111212111122211211221212221111111111111111111111111111111", "positions_angstrom": [[5.513, 0.102, 5.532], [9.885, 0.648, 9.922], [0.039, 6.402, 12.172], [6.238, 7.048, 10.232], [1.048, 9.253, 6.295], [4.401, 6.578, 8.42], [4.315, 3.531, 9.634], [0.268, 1.223, 5.49], [6.086, 8.82, 12.146], [9.171, 1.807, 7.477], [7.974, 6.078, 5.362], [4.42, 2.037, 12.231], [6.774, 4.021, 6.341], [9.333, 6.546, 8.104], [7.98, 10.55, 12.469], [2.059, 8.61, 8.609], [9.883, 8.852, 11.247], [5.366, 3.629, 8.422], [9.356, 6.713, 9.736], [2.837, 3.448, 8.982], [5.089, 7.716, 9.318], [8.251, 4.642, 6.141], [4.431, 4.851, 10.584], [8.05, 7.032, 12.115], [4.608, 3.567, 12.854], [6.03, 10.327, 8.546], [4.247, 4.987, 6.378], [6.463, 10.548, 10.109], [10.263, 1.562, 8.629], [2.469, 8.721, 10.136], [8.074, 7.434, 7.549], [4.642, 2.486, 6.123], [9.298, 1.867, 5.857], [9.106, 3.44, 5.419], [7.132, 5.588, 18.646], [2.879, 0.58, 6.031], [6.544, 10.37, 11.759], [1.555, 6.062, 11.553], [4.71, 0.629, 8.005], [7.489, 8.835, 5.436], [3.038, 1.381, 12.761], [4.408, 0.924, 6.415], [1.938, 7.476, 10.963], [1.496, 1.87, 12.572], [7.22, 0.104, 7.492], [4.332, 5.029, 12.193], [5.75, 8.758, 8.309], [9.016, 5.047, 7.53], [2.831, 7.26, 6.475], [1.561, 2.577, 11.119], [1.72, 10.025, 10.677], [1.318, 0.357, 6.411], [1.547, 7.996, 7.201], [1.469, 3.535, 9.855], [9.128, 4.525, 14.014], [1.271, 5.058, 10.335], [7.268, 7.373, 6.116], [4.265, 6.544, 6.798], [2.157, 7.909, 14.616], [5.257, 3.793, 6.81], [1.049, 0.831, 7.948], [6.397, 7.284, 11.813], [5.643, 7.14, 6.156], [7.098, 10.354, 5.88], [4.496, 2.263, 10.609], [4.076, 8.605, 10.237], [0.276, 7.023, 7.484], [0.158, 10.294, 11.085], [5.461, 6.182, 12.585], [0.183, 3.072, 9.027], [8.124, 0.929, 5.218], [9.486, 7.286, 11.246], [1.092, 5.242, 20.938], [-0.58, 2.376, 24.142], [-0.58, 7.631, 24.14], [4.673, 3.529, 24.563], [8.207, 3.375, 17.444], [4.677, 9.275, 19.284], [8.174, 8.781, 24.564], [8.171, 10.216, 23.036], [-0.546, 1.268, 20.436], [4.723, 1.286, 15.225], [1.165, 8.778, 24.566], [6.42, 7.632, 24.145], [6.42, 1.127, 22.555], [2.919, 1.127, 22.553], [1.17, 4.965, 23.043], [4.671, 8.78, 24.572], [8.171, 6.338, 24.513], [1.172, 2.544, 20.902], [4.553, 2.455, 20.65], [8.141, 7.812, 20.556], [2.965, 6.643, 20.444], [-0.402, 8.021, 16.622], [6.433, 1.509, 20.462], [6.493, 10.567, 19.074], [6.424, 3.853, 22.748], [2.92, 6.378, 22.558], [-0.577, 6.37, 22.56], [4.776, 7.732, 20.731], [-0.578, 3.844, 22.751], [2.92, 7.629, 24.144], [4.667, 1.089, 24.51], [1.169, 10.214, 23.035], [4.406, 7.137, 16.205], [-0.58, 9.094, 22.742], [1.173, 6.336, 24.514], [4.672, 4.969, 23.039], [6.27, 8.024, 18.654], [2.87, 1.348, 20.475], [4.64, 10.488, 20.922], [4.67, 10.217, 23.04], [8.174, 4.967, 23.042], [6.48, 6.611, 20.384], [4.763, 5.184, 20.599], [8.137, 5.281, 20.944], [6.25, 8.164, 16.444], [9.36, 0.788, 15.672], [1.168, 3.526, 24.571], [-0.647, 4.955, 19.044], [2.921, 3.852, 22.754], [6.304, 3.362, 19.451], [8.221, 10.561, 20.917], [1.137, 3.893, 19.393], [-0.558, 7.823, 18.734], [8.169, 1.086, 24.508], [2.921, 9.1, 22.755], [-0.58, 1.12, 22.556], [1.066, 2.917, 13.668], [-0.709, 10.46, 18.843], [6.419, 6.379, 22.56], [1.137, 10.425, 20.815], [8.122, 9.263, 19.126], [8.171, 3.528, 24.568], [4.668, 6.338, 24.513], [1.145, 7.691, 20.602], [6.421, 2.383, 24.138], [-0.617, 6.552, 20.43], [6.419, 9.1, 22.754], [1.169, 1.084, 24.507], [2.919, 2.379, 24.139], [0.247, 1.167, 17.01], [2.917, 10.54, 18.929], [2.807, 5.166, 19.067], [4.399, 3.847, 19.076], [1.515, 7.12, 17.182], [2.791, 2.788, 18.912], [4.866, 4.506, 17.613], [0.4, 3.123, 16.481], [2.668, 6.842, 15.841], [8.078, 4.094, 18.952], [7.048, 6.664, 15.398], [0.062, 2.255, 18.739], [4.72, 9.676, 17.132], [0.397, 4.251, 14.986], [2.783, 5.536, 12.486], [3.048, 8.054, 18.996], [2.278, 1.16, 16.482], [1.282, 9.118, 19.105], [4.814, 1.977, 17.885], [8.21, 8.762, 17.089], [8.333, 2.566, 20.24], [8.611, 6.352, 14.323], [-0.446, 6.172, 15.745], [5.578, 0.95, 12.475], [9.362, 8.409, 14.62], [2.292, 5.186, 15.263], [6.619, 9.516, 15.058], [0.373, 0.655, 12.453], [4.048, 0.892, 16.713], [0.791, 9.572, 17.062], [8.344, 10.132, 14.45]]}, "run_times": ["melt and quench of 2 cells with the learned potential PET-MAD, 64 runs (172 atoms): 2,144 to 6,633 s each on 4 vCPUs (AMD EPYC, Intel Xeon).", "r²SCAN relaxation, 127 runs (172 atoms): 118 to 975 s each on 16 vCPUs (AMD EPYC, Intel Xeon).", "HSE06 single point, 4 runs (172 atoms): 532 to 841 s each on 16 vCPUs (AMD EPYC)."]}